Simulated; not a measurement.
{"formula": "TaNiIrZn", "space_group": "F-43m", "property": "plasma frequency and Fermi velocity", "method": {"name": "r²SCAN", "program": "The DFT code and BoltzTraP2 26.3.1", "known_error": "In our tests on 28 metals, its plasma frequencies missed the measured ones by 13% in the median and were mostly too high, most of all in the magnets Fe and FeSn, at 1.7 and 2.6 times the measured."}, "notes": ["BoltzTraP2 interpolated the bands from 512 irreducible k-points. The sums over the Fermi surface are at 300 K, without spin–orbit coupling, averaged over magnetic domains. The plasma frequency is Drude's, unscreened. All electrons are taken to have one mean free path λ, which isn't calculated. Correlations that make electrons heavier are left out.", "These are the figures of the magnetic order that is given, and can change much with that order.", "The remaining notes are on the crystal's structure and ground state.", "r²SCAN can give a metal moments that are too large, or that the real one lacks, and can choose the wrong order."], "caution": "Some of these results are doubtful; see the notes after them.", "values": {"plasma_frequency_eV": 0.52, "rms_fermi_velocity_1e5_m_per_s": 1.73, "resistivity_times_mean_free_path_1e-16_ohm_m2": 339}, "structure": {"cell": {"a": 6.086}, "sites": [["Ta", "4a", 0, 0, 0], ["Ni", "4c", 0.25, 0.25, 0.25], ["Ir", "4d", 0.75, 0.75, 0.75], ["Zn", "4b", 0.5, 0.5, 0.5]], "relaxed_in": "r²SCAN", "starting_structure": "a calculated one from the Alexandria database"}, "ground_state": {"method": "r²SCAN", "program": "dft", "energy_above_hull_meV_per_atom": 53, "magnetic_order": "antiferromagnetic"}, "notes_on_the_results": {"notes": ["On their own k-mesh, these sums have 0.049 states per eV and atom at the Fermi level.", "In this method it has few carriers, whose number rests on a slight overlap of the bands, so these figures are only rough."]}, "run_times": {"this_property": ["r²SCAN single point with band energies, 5 runs (8 atoms, 2,048 k-points, spin-polarised): from 40 s (bands at 98 k-points) to 94 s (bands at 320 k-points) on 16 vCPUs (Intel Xeon), summing to 5.2 min.", "BoltzTraP2, band interpolation and Boltzmann transport, 3 runs (8 atoms, 10 bands): from 4 s (98 irreducible k-points) to 5 s (512 irreducible k-points) on 4 vCPUs (Intel Xeon), summing to 14 s.", "Together these used 84 vCPU-minutes."]}}